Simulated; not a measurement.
{"formula": "KNaPrTaO5", "space_group": "P4/nmm", "property": "shifts of the vibrations at Γ with pressure", "method": {"name": "harmonic modes at Γ, from force constants by perturbation theory in r²SCAN, in cells with 2% less and more volume, with the shape and atoms relaxed", "program": "Our DFT code, with our own scripts for the modes and their slopes", "known_error": "In our tests on 14 insulators without moments, half of 62 measured slopes, all under 10 cm⁻¹ per GPa, were met within 0.4, and nine in ten within 1.1."}, "notes": ["A Grüneisen parameter is −d ln ν/d ln V, and a slope is that times the frequency over the bulk modulus, both at zero pressure and 0 K.", "In our tests, two codes' Grüneisen parameters differed by up to 0.15 for lines above 170 cm⁻¹, and mostly by up to 0.4 for those from 90 to 150, and none under 90 was compared. For a line near 90 cm⁻¹ that pressure softens fast, they were −5.9 and −4.4.", "Polar modes are taken at their transverse frequencies.", "Our tests of these vibrations against measurement had no crystal with a partly filled 4f shell in the core.", "The values leave out spin–orbit coupling.", "The remaining notes are on the crystal's structure and ground state.", "Pr is calculated as trivalent, with its 4f electrons held in the core, so their moment and levels are left out. Its PAW file is pslibrary's, regenerated with an added f projector that was set by agreement with VASP.", "Pr's filled 4f level can really lie above the anions' bands, and narrow the gap greatly.", "The gap in r²SCAN is usually too narrow, unless a real 4f level lies inside it.", "The ground state's values with spin–orbit coupling are our DFT code's without it, plus the changes that VASP finds in r²SCAN, since our DFT code can't add it with our PAW files that hold 4f electrons in the core."], "structure": {"origin_choice": 2, "cell": {"a": 5.771, "c": 8.261}, "sites": [["K", "2a", 0.75, 0.25, 0], ["Na", "2c", 0.25, 0.25, 0.2406], ["Pr", "2b", 0.75, 0.25, 0.5], ["Ta", "2c", 0.25, 0.25, 0.7447], ["O", "2c", 0.25, 0.25, 0.9672], ["O", "8j", 0.0209, 0.0209, 0.6745]], "relaxed_in": "r²SCAN", "starting_structure": "a calculated one from the Materials Project"}, "values": {"highest_mode_slope_cm-1_per_GPa": 8.6, "highest_mode_gruneisen_parameter": 0.84, "least_gruneisen_parameter_of_modes_from_50_cm-1": 0.3, "modes": [{"frequency_cm-1": 68, "symmetry": "B1g", "allowed_in": "Raman", "gruneisen_parameter": 3.5, "slope_cm-1_per_GPa": 3.0, "kinetic_energy_and_motion": "K 90%"}, {"frequency_cm-1": 78, "symmetry": "A2u", "allowed_in": "infrared", "gruneisen_parameter": 3.9, "slope_cm-1_per_GPa": 3.7, "kinetic_energy_and_motion": "K 88%"}, {"frequency_cm-1": 84, "symmetry": "Eg", "allowed_in": "Raman", "gruneisen_parameter": 0.4, "slope_cm-1_per_GPa": 0.4, "kinetic_energy_and_motion": "Ta 62%; shifts TaO₅ groups"}, {"frequency_cm-1": 101, "symmetry": "Eu", "allowed_in": "infrared", "gruneisen_parameter": 2.3, "slope_cm-1_per_GPa": 2.9, "kinetic_energy_and_motion": "K 81%, Pr 16%"}, {"frequency_cm-1": 119, "symmetry": "Eg", "allowed_in": "Raman", "gruneisen_parameter": 2.5, "slope_cm-1_per_GPa": 3.7, "kinetic_energy_and_motion": "K 80%"}, {"frequency_cm-1": 121, "symmetry": "B1g", "allowed_in": "Raman", "gruneisen_parameter": 1.8, "slope_cm-1_per_GPa": 2.7, "kinetic_energy_and_motion": "Pr 90%"}, {"frequency_cm-1": 145, "symmetry": "Eu", "allowed_in": "infrared", "gruneisen_parameter": 1.7, "slope_cm-1_per_GPa": 3.1, "kinetic_energy_and_motion": "Pr 45%, Ta 26%, O 19%"}, {"frequency_cm-1": 147, "symmetry": "A1g", "allowed_in": "Raman", "gruneisen_parameter": 0.3, "slope_cm-1_per_GPa": 0.5, "kinetic_energy_and_motion": "Ta 84%; shifts TaO₅ groups"}, {"frequency_cm-1": 150, "symmetry": "Eg", "allowed_in": "Raman", "gruneisen_parameter": 1.3, "slope_cm-1_per_GPa": 2.4, "kinetic_energy_and_motion": "Pr 68%, Na 16%"}, {"frequency_cm-1": 163, "symmetry": "A2g", "allowed_in": "neither Raman nor infrared", "gruneisen_parameter": 3.1, "slope_cm-1_per_GPa": 6.2, "kinetic_energy_and_motion": "O 100%; turns TaO₅ groups"}, {"frequency_cm-1": 165, "symmetry": "B1u", "allowed_in": "neither Raman nor infrared", "gruneisen_parameter": 2.5, "slope_cm-1_per_GPa": 5.0, "kinetic_energy_and_motion": "O 100%; bends TaO₅ groups"}, {"frequency_cm-1": 178, "symmetry": "Eu", "allowed_in": "infrared", "gruneisen_parameter": 0.81, "slope_cm-1_per_GPa": 1.8, "kinetic_energy_and_motion": "O 82%; turns TaO₅ groups"}, {"frequency_cm-1": 188, "symmetry": "A2u", "allowed_in": "infrared", "gruneisen_parameter": 0.78, "slope_cm-1_per_GPa": 1.8, "kinetic_energy_and_motion": "Pr 61%, Ta 32%"}, {"frequency_cm-1": 190, "symmetry": "Eg", "allowed_in": "Raman", "gruneisen_parameter": 0.86, "slope_cm-1_per_GPa": 2.0, "kinetic_energy_and_motion": "O 77%; turns TaO₅ groups"}, {"frequency_cm-1": 235, "symmetry": "A1g", "allowed_in": "Raman", "gruneisen_parameter": 3.05, "slope_cm-1_per_GPa": 8.9, "kinetic_energy_and_motion": "Na 92%"}, {"frequency_cm-1": 236, "symmetry": "Eu", "allowed_in": "infrared", "gruneisen_parameter": 2.71, "slope_cm-1_per_GPa": 8.0, "kinetic_energy_and_motion": "Na 86%"}, {"frequency_cm-1": 242, "symmetry": "A2u", "allowed_in": "infrared", "gruneisen_parameter": 3.01, "slope_cm-1_per_GPa": 9.1, "kinetic_energy_and_motion": "Na 94%"}, {"frequency_cm-1": 253, "symmetry": "A1u", "allowed_in": "neither Raman nor infrared", "gruneisen_parameter": 1.78, "slope_cm-1_per_GPa": 5.6, "kinetic_energy_and_motion": "O 100%; turns TaO₅ groups"}, {"frequency_cm-1": 257, "symmetry": "Eg", "allowed_in": "Raman", "gruneisen_parameter": 2.21, "slope_cm-1_per_GPa": 7.1, "kinetic_energy_and_motion": "Na 65%, O 23%"}, {"frequency_cm-1": 263, "symmetry": "B2g", "allowed_in": "Raman", "gruneisen_parameter": 1.71, "slope_cm-1_per_GPa": 5.6, "kinetic_energy_and_motion": "O 100%; bends TaO₅ groups"}, {"frequency_cm-1": 291, "symmetry": "Eu", "allowed_in": "infrared", "gruneisen_parameter": 0.5, "slope_cm-1_per_GPa": 1.8, "kinetic_energy_and_motion": "O 98%; bends TaO₅ groups"}, {"frequency_cm-1": 344, "symmetry": "Eu", "allowed_in": "infrared", "gruneisen_parameter": 0.74, "slope_cm-1_per_GPa": 3.2, "kinetic_energy_and_motion": "O 81%, Ta 18%; bends TaO₅ groups"}, {"frequency_cm-1": 347, "symmetry": "Eg", "allowed_in": "Raman", "gruneisen_parameter": 0.5, "slope_cm-1_per_GPa": 2.2, "kinetic_energy_and_motion": "O 96%; bends TaO₅ groups"}, {"frequency_cm-1": 383, "symmetry": "A2u", "allowed_in": "infrared", "gruneisen_parameter": 0.43, "slope_cm-1_per_GPa": 2.1, "kinetic_energy_and_motion": "O 80%; bends TaO₅ groups"}, {"frequency_cm-1": 383, "symmetry": "Eg", "allowed_in": "Raman", "gruneisen_parameter": 0.76, "slope_cm-1_per_GPa": 3.6, "kinetic_energy_and_motion": "O 85%; bends TaO₅ groups"}, {"frequency_cm-1": 428, "symmetry": "A1g", "allowed_in": "Raman", "gruneisen_parameter": 0.79, "slope_cm-1_per_GPa": 4.2, "kinetic_energy_and_motion": "O 95%; bends TaO₅ groups"}, {"frequency_cm-1": 485, "symmetry": "B1g", "allowed_in": "Raman", "gruneisen_parameter": 0.54, "slope_cm-1_per_GPa": 3.3, "kinetic_energy_and_motion": "O 100%; bends TaO₅ groups"}, {"frequency_cm-1": 523, "symmetry": "B1u", "allowed_in": "neither Raman nor infrared", "gruneisen_parameter": 0.97, "slope_cm-1_per_GPa": 6.3, "kinetic_energy_and_motion": "O 100%; stretches Ta–O antisymmetrically"}, {"frequency_cm-1": 553, "symmetry": "B2u", "allowed_in": "neither Raman nor infrared", "gruneisen_parameter": 0.57, "slope_cm-1_per_GPa": 3.9, "kinetic_energy_and_motion": "O 100%; bends TaO₅ groups"}, {"frequency_cm-1": 557, "symmetry": "B2g", "allowed_in": "Raman", "gruneisen_parameter": 0.79, "slope_cm-1_per_GPa": 5.5, "kinetic_energy_and_motion": "O 100%; stretches Ta–O antisymmetrically"}, {"frequency_cm-1": 579, "symmetry": "Eu", "allowed_in": "infrared", "gruneisen_parameter": 0.82, "slope_cm-1_per_GPa": 5.9, "kinetic_energy_and_motion": "O 94%; stretches Ta–O antisymmetrically"}, {"frequency_cm-1": 587, "symmetry": "Eg", "allowed_in": "Raman", "gruneisen_parameter": 0.76, "slope_cm-1_per_GPa": 5.6, "kinetic_energy_and_motion": "O 93%; stretches Ta–O antisymmetrically"}, {"frequency_cm-1": 719, "symmetry": "A2u", "allowed_in": "infrared", "gruneisen_parameter": 0.74, "slope_cm-1_per_GPa": 6.7, "kinetic_energy_and_motion": "O 94%; stretches Ta–O"}, {"frequency_cm-1": 734, "symmetry": "A1g", "allowed_in": "Raman", "gruneisen_parameter": 0.6, "slope_cm-1_per_GPa": 5.5, "kinetic_energy_and_motion": "O 93%; stretches Ta–O"}, {"frequency_cm-1": 821, "symmetry": "A1g", "allowed_in": "Raman", "gruneisen_parameter": 0.83, "slope_cm-1_per_GPa": 8.5, "kinetic_energy_and_motion": "O 96%; stretches Ta–O"}, {"frequency_cm-1": 825, "symmetry": "A2u", "allowed_in": "infrared", "gruneisen_parameter": 0.84, "slope_cm-1_per_GPa": 8.6, "kinetic_energy_and_motion": "O 97%; stretches Ta–O"}], "bulk_modulus_GPa": 80, "percent_change_of_axes_for_1_percent_of_volume": {"a": 0.25, "c": 0.49}}, "ground_state": {"method": "r²SCAN", "program": "our DFT code", "energy_above_hull_meV_per_atom": 0, "magnetic_order_without_4f_moments": "none"}, "notes_on_the_results": {"notes": ["A separate calculation of its harmonic spectrum, by frozen waves, found no imaginary mode at its own wavevectors."]}, "run_times": {"this_property": ["Our DFT code, r²SCAN relaxation in a fixed cell, 5 runs (18 atoms, 150 k-points): from 11 s (3 steps) to 22 s (5 steps) on 16 vCPUs (AMD EPYC), summing to 77 s.", "Our DFT code, r²SCAN DFPT Γ-point phonons with their ground state, 3 runs (18 atoms, 36 k-points): 3.0 to 4.1 min each on 16 vCPUs (Intel Xeon), summing to 10 min.", "Together these used 3.1 vCPU-hours."]}}